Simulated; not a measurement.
{"formula": "Y4Ti3GeO14", "space_group": "R-3m", "property": "point defect", "of": {"defect": "Al on Ge's site"}, "method": {"name": "HSE06 supercell at one k-point, with the atoms held where r²SCAN left them after a search in PBEsol, and corrected for its size", "program": "VASP 6.6.1, with our DFT code for the band gap and the permittivities, and pydefect 0.10.1 for the correction"}, "notes": ["Charges from +3 to −1 were calculated, in a supercell of 88 atoms whose images lie 10.1 Å apart. There, at one mean-value k-point, away from Γ, VASP relaxed 14 defect structures with PBEsol, and then, with r²SCAN, the best at each charge that the defect held. A relaxation stops, often at its first step in the second functional, once it is predicted to gain under 4 meV more in the first or 8 meV in the second, and that gain is counted. One that runs out of steps may have up to 50 meV left. The size correction (after Kumagai and Oba) uses a static permittivity of 42 to 103 by axis.", "This Al has no valence electron left to give once the defect's charge is −1, so at +1 the further holes are on the host's atoms. Only the nearest neighbours are listed, so longer bonds may be left out.", "In such a compound of Ti, HSE06's gap may be too wide as well as too narrow, and the levels' depths err with it.", "The remaining notes are on the crystal's structure and ground state.", "In a wide-gap oxide of Ti, V, Nb, Ta, Mo or W, the gap in r²SCAN is typically 0 to 15% below the measured edge of absorption, by our tests."], "caution": "Some of these results are doubtful; see the notes after them.", "values": {"host_band_gap_eV": 4.49, "stable_charges": [2, 1, -1], "transition_levels": [{"charges": "+2/+1", "above_valence_band_eV": 0.84, "below_conduction_band_eV": 3.65}, {"charges": "+1/-1", "above_valence_band_eV": 0.99, "below_conduction_band_eV": 3.5}]}, "structure": {"cell": {"a": 7.116, "c": 17.373}, "sites": [["Y", "3a", 0, 0, 0], ["Y", "9d", 0.5, 0, 0.5], ["Ti", "9e", 0.5, 0, 0], ["Ge", "3b", 0, 0, 0.5], ["O", "6c", 0, 0, 0.1255], ["O", "18h", 0.132, 0.868, 0.4435], ["O", "18h", 0.1362, 0.8638, 0.6949]], "relaxed_in": "r²SCAN", "starting_structure": "a guess, made by putting other elements into another crystal's structure, and relaxing or resizing it with learned potentials"}, "ground_state": {"method": "r²SCAN", "program": "our DFT code", "energy_above_hull_meV_per_atom": 6, "magnetic_order": "none"}, "notes_on_the_results": {"notes": ["VASP then ran HSE06 on four of the defect's structures and on the perfect cell, with the atoms held. Those are the states that were stable in r²SCAN or might become so, and the hybrid hasn't tested any other charge. The valence-band top is the perfect cell's highest level, moved by r²SCAN's step from its k-point to the true top, and the gap of 4.5 eV is HSE06's by our DFT code.", "As the Fermi level rises through the gap, the defect's charge goes from +2 to +1, then −1. (+2/+1) lies 0.84 eV above the valence-band top and 3.65 eV below the conduction-band bottom. (+1/−1) lies 0.99 eV above the valence-band top and 3.50 eV below the conduction-band bottom. It takes more than one electron at once (negative U), and there the charge 0 lies 0.43 eV higher.", "Counting from the valence-band top, the study from r²SCAN's energies, in the same gap, has (+2/−1) at 0.85 eV.", "At a charge of −1, it has 6 O at 1.91 Å, where Ge had 6 O at 1.90 Å. At a charge of +1, it has 6 O at 1.81 to 1.93 Å, where Ge had 6 O at 1.90 Å, and two O have formed a bond of 1.55 Å. At a charge of +2, with one unpaired electron and 83% of the atoms' spin on two O, it has 6 O at 1.77 to 2.00 Å, where Ge had 6 O at 1.90 Å, and lies 0.3 Å off the site, and two O have formed a bond of 1.38 Å.", "At a charge of +2, HSE06 leaves a force of 1.4 eV/Å, net of any in the perfect cell, on an atom, so that state might gain up to some tenths of an eV by relaxing."], "on_the_method": {"known_error": "Only two deep acceptors' levels were checked, which were 0.06 and 0.13 eV deeper than measured."}}, "run_times": {"this_property": ["Our DFT code, r²SCAN single point (22 atoms, 50 k-points): 5 s on 4 vCPUs (AMD EPYC).", "Our DFT code, HSE06 single point with band energies (22 atoms, 3×3×3 k-mesh, bands at 2 k-points): 47 s on 16 vCPUs (AMD EPYC).", "Our DFT code, r²SCAN single point with band energies (22 atoms, 4×4×4 k-mesh, bands at 4 k-points): 7 s on 4 vCPUs (AMD EPYC).", "Our DFT code, r²SCAN DFPT Γ-point phonons, permittivity and Born charges with their ground state (22 atoms, 50 k-points, further k-points of its own for the field's response): 40 s on 16 vCPUs (AMD EPYC).", "pydefect, finite-size charge corrections, 24 runs: 2 to 3 s each on 4 vCPUs, summing to 54 s.", "Its runs, timed or not, include those on the perfect crystal, and the semilocal search for the defect's structures."]}}